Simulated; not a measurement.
{"fragment": "Al(C2H5)3Cl", "formula": "AlC6H15Cl", "face": "θ-CuAl₂(001)", "about": "Part of a network of reactions for the thermal atomic layer deposition of CuAl2 on itself. The slab was cut from the crystal at rev-vdW-DF2's lattice (a = 6.044, c = 4.870 Å), and is 7.1 Å thick, with its lowest 55% of atoms held and Al outermost. In rev-vdW-DF2 it had the lowest surface energy of 29 endings of 9 low-index faces that aren't polar, each in its smallest cell, at chemical potentials midway between those of the film's equilibria with its two neighbouring solids. In rev-vdW-DF2's tests of this slab with Cl, CO and an adatom, a finer k-mesh than the energies' moved an energy of adsorption by up to 0.07 eV (5.8%), a wider cell (where the site was the same) by 0.02 eV (1.8%), and more held layers by 0.10 eV (8.0%), where the percentages are of those energies' mean size. The film is taken to be this form of the crystal, though it may grow in another, or be amorphous.", "method": "Plane-wave PAW DFT. rev-vdW-DF2 made the structures and vibrations, from starts that learned potentials proposed, and r²SCAN+rVV10, optB88-vdW and RPBE are single points on those structures. optB88-vdW is close kin to rev-vdW-DF2, so their agreement shows little, and RPBE has no dispersion, so it binds large fragments too weakly. A star marks what is adsorbed. Each fragment is alone in its cell on a clean face, where a film that grows is crowded and rough. Energies are electronic, with no zero-point energy unless they say so. The slab is Al64Cu24, with its lowest 48 atoms held, in a cell of 1.46 nm² by 27.5 Å, with a dipole correction. Its k-mesh is 3×3 for structures and 3×3 for energies, which are extrapolated from a Gaussian smearing of 0.2 eV. Each energy had a search for lower electronic states. rev-vdW-DF2's also tested for a magnet, and the other methods have spin only where it found one. Free molecules and solids were relaxed in rev-vdW-DF2 too, in cells and meshes of their own, and each method has one cutoff for them and the slab. Atoms count as bonded within 1.22 times the sum of their covalent radii plus 0.1 Å, and hollows of different stacking aren't told apart. Wavenumbers are with the slab held still, so by the reduced mass the stretch of a bond to one of its atoms is too low, by up to about half where that atom is much the lighter.", "search": "The learned potential PET-MAD relaxed 112 starts, which were made by docking it at random sites. It then tried 96 changes to the lowest. Another learned potential relaxed 144 more starts. DFT relaxed 5 of the proposed structures.", "known_errors": ["Against 9 binding energies of H, O and small molecules on Ru, Rh and Ir, derived from measurements, the mean absolute error was 0.33 eV (29% of the mean size) in rev-vdW-DF2, 0.49 (43%) in r²SCAN+rVV10, 0.33 (29%) in optB88-vdW and 0.29 (25%) in RPBE. In rev-vdW-DF2, all of them were too strong. RPBE's error is mostly that of NH₃ and two alkanes, which it binds too weakly or not at all. In rev-vdW-DF2, 7 differences between them of over 0.2 eV (0.61 on average) were 25% off, and 100% had the right sign. So rev-vdW-DF2 missed our pass mark (0.2 eV and 25%, with differences under 50% off and 85% right in sign). Trends between faces are barely tested. No measured case had a halogen, a precursor or a large ligand, or was on Mo or a compound.", "In all 26 whole reactions that were checked against tabulated enthalpies (of metal halides, carbonyls and RuO₄), all four methods put the way from the gaseous precursor to the film too far uphill, by a mean 1.6 to 1.9 eV a molecule (47% to 57% of the mean size). Their spread doesn't show this error, and how it's shared among the steps is unknown.", "A random 75 early fragments were searched again, about three times as hard and from another seed. In rev-vdW-DF2 that found a state over 0.1 eV lower (3% of a mean formation energy) in 6 of them, by at most 0.8 eV. The larger ones among them had had about 50 to 65 starts on PET-MAD, where later ones have 112."], "first_starts_that_became_something_else_on_PET-MAD": {"Al(C2H5)2Cl* + C2H5*": 33, "Al(C2H5)3* + Cl*": 16, "Al(C2H5)2* + C2H5* + Cl*": 3, "Al(C2H5)Cl* + 2 C2H5*": 2}, "formation_energy_eV": {"reaction": "Al(solid) + 6 CH4(g) + HCl(g) → Al(C2H5)3Cl* + 5 H2(g)", "rev-vdW-DF2": 1.63, "r²SCAN+rVV10": 2.0, "optB88-vdW": 1.21, "RPBE": 3.5, "range": "2.29 eV, 110% of their mean size (0.79 eV without RPBE)", "signs": "agree"}, "in_rev-vdW-DF2": {"bonded": "Cl to 1 Al", "bonds_to_the_slab_Å": {"Cl23–Al(s)": [2.34]}, "own_bonds_Å": {"Al1–C2": 1.99, "C2–C5": 1.53, "Al1–C9": 2.04, "C9–C12": 1.53, "Al1–C16": 1.98, "C16–C19": 1.54, "Al1–Cl23": 2.41}, "bader_charge_e": -0.94, "bader_charges_e": {"Al1": 2.27, "C2": -0.64, "C5": 0.03, "C9": -0.64, "C12": 0.02, "C16": -0.64, "C19": 0.04, "Cl23": -0.88}, "work_function_eV": {"clean": 4.06, "with_it": 4.34}, "largest_move_of_a_slab_atom_Å": 0.31, "poses_and_their_eV_above_it_on_the_structures_mesh": [["Cl to 1 Al", 0.0], ["C to 1 Al; Cl to 1 Al", 0.02], ["Cl to 1 Al", 0.02]], "structure_Å": "Al1 0.00 0.00 3.79; C2 0.16 1.97 3.51; H3 0.86 2.36 4.27; H4 0.67 2.15 2.54; C5 -1.14 2.78 3.55; H6 -0.98 3.86 3.38; H7 -1.86 2.44 2.78; H8 -1.66 2.68 4.52; C9 1.37 -1.04 2.70; H10 1.48 -0.30 1.87; H11 0.83 -1.95 2.37; C12 2.71 -1.35 3.36; H13 3.23 -0.42 3.66; H14 3.41 -1.91 2.71; H15 2.56 -1.95 4.27; C16 -0.41 -0.81 5.55; H17 0.42 -0.56 6.24; H18 -1.30 -0.31 5.98; C19 -0.62 -2.33 5.51; H20 0.26 -2.85 5.11; H21 -1.48 -2.60 4.87; H22 -0.82 -2.75 6.51; Cl23 -1.96 -0.64 2.54; Al(s) -1.50 -0.41 0.26"}, "run_times": ["a search for a fragment's poses with the learned potential PET-MAD (111 atoms): 1,169 s on 16 vCPUs (AMD EPYC).", "relaxations with a learned potential, and not DFT (111 atoms): 42 s on one shared H100.", "rev-vdW-DF2 relaxation of a slab, 6 runs (88 to 111 atoms): 45 to 790 s each on 16 vCPUs (AMD EPYC).", "rev-vdW-DF2 single point on a slab, with a search for lower electronic states, 4 runs (88 to 111 atoms): 40 to 409 s each on 16 vCPUs (AMD EPYC).", "r²SCAN+rVV10 single point on a slab, with a search for lower electronic states, 2 runs (88 to 111 atoms): 124 to 230 s each on 16 vCPUs (AMD EPYC).", "optB88-vdW single point on a slab, with a search for lower electronic states, 2 runs (88 to 111 atoms): 56 to 86 s each on 16 vCPUs (AMD EPYC).", "RPBE single point on a slab, with a search for lower electronic states, 2 runs (88 to 111 atoms): 32 to 68 s each on 16 vCPUs (AMD EPYC).", "rev-vdW-DF2 force constants of an adsorbate by finite differences in the DFT code, 4 runs (111 atoms): 950 to 1,122 s each on 16 vCPUs (AMD EPYC)."]}